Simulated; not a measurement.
{"formula": "Cs2CuP", "space_group": "Cmcm", "property": "spin–orbit splittings at the band edges", "method": {"name": "r²SCAN with spin–orbit coupling", "program": "dft", "known_error": "In our tests on 11 semiconductors with no atom heavier than tellurium, r²SCAN's split-off energies were typically 5% under the measured ones (in Carrier and Wei, arXiv:cond-mat/0403409), while its gaps are usually too narrow, and its spin splittings have had only one test against measurement (Sakano et al., arXiv:1205.3005)."}, "notes": ["The bands, and so the gap, were made self-consistent with spin–orbit coupling, with no atom moved.", "The crystal has an inversion, which with time reversal keeps every level twofold, so no band's spins are split.", "Coordinates of k are in the reciprocal axes of the conventional cell."], "caution": "The crystal's structure or ground state is in some doubt; see the notes after the results.", "structure": {"cell": {"a": 10.992, "b": 7.419, "c": 6.248}, "sites": [["Cs", "8g", 0.1676, 0.3463, 0.25], ["Cu", "4a", 0, 0, 0], ["P", "4c", 0, 0.7873, 0.25]], "relaxed_in": "r²SCAN+rVV10", "starting_structure": "a calculated one, made by putting other elements into a structure from the Materials Project or the Crystallography Open Database and relaxing it with the learned potential PET-OMat"}, "values": {"r²SCAN_gap_without_the_coupling_eV": 1.02, "r²SCAN_gap_with_the_coupling_eV": 1.02, "valence_top_at": "Γ", "conduction_bottom_at": "zone-boundary point k = (0.5, 0.5, 0)", "valence_spin_splitting_meV": 0, "valence_spin_splitting_coefficient_α_eV_Å": 0, "conduction_spin_splitting_meV": 0, "conduction_spin_splitting_coefficient_α_eV_Å": 0}, "ground_state": {"method": "r²SCAN+rVV10", "program": "dft", "energy_above_hull_meV_per_atom": 0, "magnetic_order": "none"}, "notes_on_the_results": {"notes": ["Without the coupling, neither edge is a threefold level that lies clear of the other bands, so no split-off energy is given.", "The remaining notes are on the crystal's structure and ground state.", "At its size, the gap in r²SCAN+rVV10 is typically 20 to 40% too narrow, by our tests, and can be under half the real one."]}, "run_times": {"this_property": ["r²SCAN single point, 2 runs (8 atoms): 4 s (36 k-points) and 8 s (150 k-points) on 4 vCPUs (Intel Xeon).", "r²SCAN single point with band energies, 2 runs (8 atoms, 36 k-points): 9 s (bands at 57 k-points) and 18 s (bands at 36 k-points) on 4 vCPUs (Intel Xeon).", "r²SCAN+SOC single point with band energies (8 atoms, 36 k-points, with a search for the band edges over many further k-points): 8 s on 16 vCPUs (AMD EPYC).", "Together these used 4.7 vCPU-minutes."]}}